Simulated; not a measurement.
{"formula": "LaMg3Ni8", "space_group": "R3m", "property": "orbital make-up of the electronic states", "method": {"name": "r²SCAN, with Löwdin's projections of the states", "program": "our DFT code", "known_error": "In our tests on 61 crystals, our DFT code and VASP agreed within 0.05 eV on a centre and 1 point on a share nine times in ten, but another choice of orbitals often changes a share by 10 to 60% of itself, and typically moves a centre by 0.1 eV, or by 0.3 for an early metal's d and 0.7 for a metal's p."}, "notes": ["Our DFT code projects the states on free atoms' orbitals, made orthogonal by Löwdin's method, and our own script averages over energy, so counts and shares are approximate.", "A shell's centre is the mean energy of the middle 80% of its filled states, over all its element's atoms, and its marks are the means around their 10% and 90% points. Its count includes its share of the bonds, so a formally empty shell has one too.", "Energies are from the Fermi level, and states are counted down to −12 eV, or −17 for La 5d. A shell may have gaps between its marks, so its centre is a mean and needn't be a level. Weight in a distant band can pull a mark far out, and the centre too.", "Densities of states are of both spins, and are converged to about 5%, except beside narrow peaks and in dips. Those at the Fermi level are averaged over about 0.1 eV, so beside a steep edge they take in its tail.", "The rest of the states lies in shells that aren't named, such as most elements' outer s, or in no orbital, as between the atoms. Most metals' empty p shells aren't projected on, so their neighbours' counts and shares take in part of that weight.", "The d shell of La is wide enough to take in part of the neighbours' states, so its weight in the filled states and at the Fermi level can be too high.", "The f shell of La is empty in the free atom, so its count is mixed in from other states, and its weight in the filled states and at the Fermi level depends much on the projection."], "caution": "The crystal's structure or ground state is in some doubt; see the notes after the results.", "structure": {"cell": {"a": 4.862, "c": 24.281}, "sites": [["La", "3a", 0, 0, 0], ["Mg", "3a", 0, 0, 0.129], ["Mg", "3a", 0, 0, 0.4958], ["Mg", "3a", 0, 0, 0.612], ["Ni", "3a", 0, 0, 0.3103], ["Ni", "3a", 0, 0, 0.8119], ["Ni", "9b", 0.1657, 0.8343, 0.3988], ["Ni", "9b", 0.1693, 0.8307, 0.8917]], "relaxed_in": "r²SCAN", "starting_structure": "a calculated one from the Alexandria database"}, "values": {"filled_shells": {"La 5d": {"electrons_per_atom": 3.1, "centre_eV": -2.67, "lower_mark_eV": -4.6, "upper_mark_eV": -0.7}, "La 4f": {"electrons_per_atom": 0.3, "centre_eV": -1.72, "lower_mark_eV": -3.1, "upper_mark_eV": -0.5}, "Ni 3d": {"electrons_per_atom": 8.9, "centre_eV": -1.77, "lower_mark_eV": -3.3, "upper_mark_eV": -0.6}}, "states_at_the_fermi_level_per_eV_per_atom": 0.77, "mean_states_per_eV_per_atom_in_ranges_from_the_fermi_level": {"−1.5 to 0 eV": 1.85, "−0.3 to 0 eV": 1.07, "0 to 0.3 eV": 0.59, "0 to 1.5 eV": 0.5}, "shares_at_the_fermi_level_percent": {"Ni 3d": 74, "La 5d": 6, "La 4f": 1, "the rest": 18}, "states_at_the_fermi_level_per_eV_per_atom_of_its_element": {"La 5d": 0.58, "La 4f": 0.071, "Ni 3d": 0.86}}, "ground_state": {"method": "r²SCAN", "program": "our DFT code", "energy_above_hull_meV_per_atom": 16, "magnetic_order": "ferromagnetic", "kind_of_order_is_decided_in_this_method": false}, "notes_on_the_results": {"notes": ["Within 1.5 eV of the Fermi level the density of states, per eV and atom and averaged over about 0.1 eV, is highest (2.89) at −1.00 eV. It stays above half of that from −2.93 to −0.63 eV, which reaches beyond those 1.5 eV. Within 1.5 eV of the Fermi level it is lowest (0.41) at +0.70 eV.", "The remaining notes are on the crystal's structure and ground state.", "The magnetic order is undecided, since the lowest states are too close to rank with confidence. DFT often gives a metal weak moments that the real one lacks, so this one's may not be real."]}, "run_times": {"this_property": ["Our DFT code, r²SCAN single point with density of states (12 atoms, 9×9×9 k-mesh, 16×16×16 k-mesh for the density of states, spin-polarised): 3.5 min on 16 vCPUs (AMD EPYC)."]}}